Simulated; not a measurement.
{"film": "amorphous In–Ga oxide (In:Ga = 3:1)", "defect": "an oxygen vacancy", "method": "Plane-wave PAW DFT in VASP 6.6.1, with the potentials In_d, Ga_d_GW, Zn, O and H, at 450 eV, in a periodic amorphous cell of about 72 metal atoms, made self-consistent at the one k-point (¼, ¼, ¼). Each run begins with a rough one in PBEsol, which in a charged cell gives a BRMIX warning, as it starts from neutral atoms. Every run is a single point at a structure that r²SCAN relaxed in our DFT code, in a cell that a learned potential had quenched. A defect's structure is a minimum from a search about one site. It needn't be the lowest there, nor its charge the stable one. The cell has one defect for about 100 O, and a uniform background cancels any charge. Its O are matched to the perfect film's by the least movement, which also names any vacant site, and a distance from the defect is from the nearest of that site and its H. The O K edge is the absorption of X-rays by one O's 1s electron, in the dipole approximation, as the mean of three polarisations. The cell is made self-consistent, without spin, with a whole 1s electron or half of one taken from that O and from the cell, in the meta-GGA r²SCAN or LAK. With that density held, the empty levels are found at four special k-points. A line's energy is its level, plus the cost in total energy of the whole hole in the same functional, plus one constant for each method, which puts crystalline ZnO's highest peak at 537.6 eV, the median of seven published spectra, which span 1.1 eV. Lines are Gaussians, 1 eV wide at half height, and there are no vibrations or excitations of a second electron. Everything is for 528 to 548 eV. The edge is where the cross-section first reaches 0.25 Mb, the mean energy is weighted by it, and a peak is a maximum that stands out by 3% of the highest. An initial-state shift is the depth of r²SCAN's 1s level with no hole, less the mean in the perfect cell. For that, the levels of the half of the atoms that lie furthest from the defect are aligned with the perfect cell's. The O is the hydroxyl's, or at a vacancy the one within 4 Å whose level the vacancy changes most, up or down. It's compared with the O at the same site of the perfect film. A film's spectrum would be the mean over all its O. In, Ga and Zn count as bonded to O within 2.65, 2.35 and 2.5 Å, and to H within 2.45, 2.2 and 2.25, and H to O within 1.3.", "film's_making": "The film is modelled by 8 cubic, periodic and stoichiometric cells of 180 atoms, with no surface and no hydrogen of their own. A learned potential cooled each from a melt, at 10 K/ps from 1,900 to 700 K, at no pressure. r²SCAN relaxed the cells to zero pressure, though a cube keeps a shear stress of about 1 GPa, and aged them: it put a vacancy (neutral, and +2) or a proton at each O, or a hydride beside each metal atom, relaxed, undid that and relaxed again, and kept any form that was over 0.04 eV lower with no O–O or metal–metal bond. A wider search can still find lower ones. A sputtered or ALD film isn't made so, and its structure may differ.", "known_errors": "At three sites in r²SCAN with a whole hole, a 3×3×3 mesh in place of the four k-points changed the cross-section by 1% on average, and moved the edge and peaks by at most 0.1 eV, though a faint peak can come or go. No larger cell was tried, and no second code has repeated a spectrum.", "lab_check": "Six measured peaks of crystalline β-Ga₂O₃, In₂O₃ and Mg(OH)₂ were compared with our nearest ones. On the scale that we had fixed beforehand, from the highest peaks of ZnO and MgO, r²SCAN's with a whole hole were 1.0 eV off on average, or 30% of the peaks' spacing, which misses our bar of 15%. That matched different peaks of MgO, so after seeing the spectra we set the scale here on ZnO alone. On it the miss is 0.5 eV (15%) with a whole hole in either functional, which is no fresh test. Half a hole does as well on the oxides, but gives no separate first peak in the hydroxide. The heights weren't checked, and we found no measured spectrum of a film like these or of a defect.", "series": "O K edges: oxygen vacancies in amorphous In–Ga oxide (In:Ga = 3:1)", "cell": {"name": "cell 3, site 130", "atoms_with_no_defect": "In54 Ga18 O108", "side_Å": 13.35, "film's_density_g/cm³": 6.51}, "charge": "0", "metals_about_the_vacant_site_in_the_perfect_film": "In3", "atoms_within_4_Å_of_the_defect_or_described_below,_by_their_numbers_in_this_cell,_xyz_in_Å": "the vacant site: 0.00 0.00 0.00; In 6: -0.23 1.56 -0.85; In 9: 2.04 0.47 0.78; In 33: -0.86 -1.82 -1.01; O 89: -1.96 -1.55 0.83; In 28: -2.57 0.57 1.04; O 129: -2.35 1.37 -0.94; O 123: 1.60 2.50 -0.25; O 158: 1.04 1.23 2.60; O 149: 3.04 0.32 -1.06; O 115: 0.85 -2.20 -2.23; O 82: -1.77 -0.88 -2.77; O 164: 0.34 1.88 -2.87; O 111: -1.91 0.02 3.00; O 140: 1.06 -3.49 0.36; O 159: 2.72 -0.97 2.27; Ga 67: -0.51 1.04 3.58; O 132: -0.70 3.75 -0.15; O 175: -2.37 2.46 1.96", "about_this_form": ["In r²SCAN this form's highest filled level lies 0.3 to 0.7 eV under the conduction edge. "], "O": "atom 89", "is": "the most changed O within 4 Å", "neighbours_(and_how_many_O_each_metal_has)": "In at 2.17 Å (4 O), In at 2.20 Å (6 O), In at 2.21 Å (5 O), In at 2.42 Å (5 O)", "from_the_defect_Å": 2.63, "in_the_perfect_film": "In at 2.14 Å (6 O), In at 2.20 Å (5 O), In at 2.23 Å (5 O), In at 2.31 Å (5 O)", "moved_from_there_Å": 0.16, "initial-state_shift_in_r²SCAN_eV": 0.43, "of_which_the_change_from_the_perfect_film_eV": 0.34, "absorption_in_the_perfect_film": {"cross-section_in_Mb_at_every_0.5_eV_from_528_eV": {"r²SCAN, whole hole": "0.00 0.00 0.00 0.00 0.01 0.04 0.12 0.30 0.65 1.07 1.22 0.98 0.67 0.52 0.50 0.52 0.53 0.54 0.62 0.69 0.72 0.77 0.75 0.65 0.54 0.50 0.54 0.52 0.42 0.33 0.28 0.27 0.30 0.32 0.31 0.29 0.29 0.28 0.30 0.34 0.36", "r²SCAN, half a hole": "0.00 0.00 0.00 0.01 0.03 0.09 0.19 0.37 0.67 1.06 1.26 1.09 0.82 0.67 0.63 0.61 0.59 0.65 0.73 0.78 0.91 0.97 0.91 0.77 0.65 0.65 0.69 0.64 0.52 0.42 0.37 0.38 0.40 0.37 0.33 0.32 0.30 0.31 0.34 0.37 0.40", "LAK, whole hole": "0.00 0.00 0.00 0.00 0.01 0.04 0.13 0.32 0.69 1.07 1.17 0.92 0.65 0.53 0.52 0.52 0.51 0.52 0.60 0.65 0.68 0.73 0.69 0.60 0.51 0.48 0.52 0.51 0.41 0.32 0.28 0.28 0.31 0.32 0.30 0.29 0.29 0.28 0.31 0.34 0.36"}, "peaks_in_eV_(and_Mb)": {"r²SCAN, whole hole": "532.9 (1.23), 538.6 (0.77), 541.2 (0.55), 544.5 (0.32)", "r²SCAN, half a hole": "533.0 (1.26), 538.5 (0.97), 541.0 (0.69)", "LAK, whole hole": "532.9 (1.19), 538.5 (0.73), 541.2 (0.53), 544.4 (0.32)"}, "edge_eV": {"r²SCAN, whole hole": 531.4, "r²SCAN, half a hole": 531.2, "LAK, whole hole": 531.35}, "mean_energy_eV": {"r²SCAN, whole hole": 538.07, "r²SCAN, half a hole": 538.13, "LAK, whole hole": 538.05}}, "absorption_with_the_defect": {"cross-section_in_Mb_at_every_0.5_eV_from_528_eV": {"r²SCAN, whole hole": "0.00 0.00 0.00 0.00 0.02 0.10 0.33 0.67 0.83 0.90 0.94 0.78 0.61 0.57 0.66 0.65 0.55 0.54 0.61 0.68 0.68 0.65 0.58 0.50 0.46 0.44 0.45 0.45 0.38 0.28 0.25 0.27 0.31 0.34 0.35 0.32 0.30 0.27 0.28 0.32 0.34", "r²SCAN, half a hole": "0.00 0.00 0.00 0.02 0.08 0.22 0.52 0.79 0.86 0.97 1.03 0.87 0.73 0.79 0.83 0.70 0.62 0.67 0.77 0.83 0.88 0.82 0.70 0.62 0.57 0.56 0.57 0.51 0.39 0.33 0.33 0.36 0.39 0.40 0.37 0.34 0.30 0.30 0.32 0.34 0.37", "LAK, whole hole": "0.00 0.00 0.00 0.00 0.02 0.12 0.37 0.68 0.80 0.87 0.90 0.74 0.61 0.60 0.69 0.63 0.53 0.51 0.59 0.64 0.64 0.61 0.54 0.46 0.43 0.41 0.44 0.44 0.37 0.28 0.26 0.28 0.31 0.34 0.34 0.32 0.29 0.27 0.29 0.32 0.34"}, "peaks_in_eV_(and_Mb)": {"r²SCAN, whole hole": "532.8 (0.95), 535.2 (0.68), 537.6 (0.69), 544.8 (0.35)", "r²SCAN, half a hole": "532.9 (1.03), 534.8 (0.85), 538.0 (0.88), 544.3 (0.40)", "LAK, whole hole": "532.8 (0.91), 535.1 (0.69), 537.6 (0.65), 541.3 (0.45), 544.7 (0.35)"}, "edge_eV": {"r²SCAN, whole hole": 530.87, "r²SCAN, half a hole": 530.57, "LAK, whole hole": 530.81}, "mean_energy_eV": {"r²SCAN, whole hole": 537.8, "r²SCAN, half a hole": 537.7, "LAK, whole hole": 537.79}}, "change_from_the_perfect_film_eV": {"edge": {"r²SCAN, whole hole": -0.53, "r²SCAN, half a hole": -0.63, "LAK, whole hole": -0.54}, "mean energy": {"r²SCAN, whole hole": -0.27, "r²SCAN, half a hole": -0.43, "LAK, whole hole": -0.26}}, "run_times": ["r²SCAN ground state, with core levels and field gradients, in VASP, 2 runs (179 to 180 atoms): 660 to 922 s each on 16 vCPUs (AMD EPYC, Intel Xeon).", "r²SCAN single point with a core hole, and its absorption at that density, in VASP, 2 runs (179 to 180 atoms): 3,027 to 3,201 s each on 16 vCPUs (AMD EPYC).", "r²SCAN single point with half a core hole, and its absorption at that density, in VASP, 2 runs (179 to 180 atoms): 1,965 to 3,120 s each on 16 vCPUs (AMD EPYC, Intel Xeon).", "LAK single point with a core hole, and its absorption at that density, in VASP, 2 runs (179 to 180 atoms): 2,535 to 3,194 s each on 16 vCPUs (AMD EPYC, Intel Xeon).", "LAK ground state, with core levels and field gradients, in VASP, 2 runs (179 to 180 atoms): 690 to 1,191 s each on 16 vCPUs (AMD EPYC)."]}